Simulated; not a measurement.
{"formula": "ZrSi2", "space_group": "Fddd", "property": "surface energy and work function", "of": {"face": "(0 0 1)", "termination": "ZrSi2, with ZrSi2 at 2.24 Å beneath it as cut"}, "method": {"name": "r²SCAN on a slab", "program": "dft", "known_error": "In our r²SCAN tests, work functions were 0.2 eV too low on average and up to 0.7 (37 faces of 16 crystals), and five elements' mean surface energies within 21% of measurement; compounds' are untested."}, "notes": ["The surface stress is rough: in our test on one face of a metal, it went from 0.8 to 1.9 N/m with the mesh and the thickness.", "The cut breaks 18.0 Zr–Si (2.71 Å), 9.0 Si–Si (2.62 Å) and 9.0 Zr–Zr (3.37 Å) bonds per nm², for the two new faces together.", "The slab is bare and stoichiometric. A learned potential (PET-OMat) chose its cut and starting positions, from which r²SCAN relaxed it. A reconstruction may have been missed, and no other thickness was tried."], "structure": {"origin_choice": 2, "cell": {"a": 5.105, "b": 8.697, "c": 8.968}, "sites": [["Zr", "8a", 0.125, 0.125, 0.125], ["Si", "16f", 0.125, 0.4723, 0.125]], "relaxed_in": "r²SCAN", "starting_structure": "a calculated one from the Alexandria database", "slab": {"atoms": 24, "thickness_A": 17.9, "surface_cell": {"a": 5.04, "b": 5.04, "gamma": 119.2}}}, "values": {"surface_energy_J_per_m2": 1.7, "work_function_eV": 3.28, "tensile_surface_stress_averaged_over_directions_N_per_m": 1.8, "outer_atoms_move_out_from_slab_middle_A": {"Zr": -0.03, "Si": -0.11}}, "measured": ["Measured on ZrSi2 (Cmcm): work function 3.8 eV (298 K).", "Measured on ZrSi2 (Cmcm): work function 3.9 eV.", "Measured on ZrSi2 (Cmcm): work function 3.95 eV."], "ground_state": {"method": "r²SCAN", "program": "dft", "energy_above_hull_meV_per_atom": 131, "magnetic_order": "none"}, "notes_on_the_results": {"notes": ["The remaining notes are on the crystal's structure and ground state.", "The crystal lies 131 meV per atom above another structure of this formula, a measured one (COD 1532424) in space group Cmcm."]}, "run_times": {"this_property": ["The learned potential PET-OMat, first guess at the structure, which DFT may not use (6 atoms): 7 s on 4 vCPUs (AMD EPYC).", "The learned potential PET-OMat, screening and relaxations of candidate slabs, 3 runs (at most 112 atoms): from 27 s (1 face) to 3.0 min (13 faces) on 16 vCPUs (AMD EPYC), summing to 4.3 min.", "r²SCAN relaxation in a fixed cell, 3 runs (24 atoms, cell with vacuum, 5 steps): from 24 s (64 k-points) to 31 s (56 k-points) on 16 vCPUs (AMD EPYC), summing to 81 s.", "r²SCAN single point, 4 runs: from 16 s (6 atoms, 2,057 k-points) to 33 s (24 atoms, 121 k-points, cell with vacuum) on 16 vCPUs (AMD EPYC), summing to 1.7 min.", "r²SCAN single point, 2 runs (6 atoms, 1,815 k-points): 24 to 31 s each on 4 vCPUs (AMD EPYC).", "Together these used 2.0 vCPU-hours.", "These runs were for 3 cuts of its faces together."]}}